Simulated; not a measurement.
{"material": "amorphous Sr₀.₇Al₀.₃O₁.₁₅ on GaN", "family": "amorphous insulators on GaN and silicon carbide", "design": {"channel": "GaN", "host": "Sr", "guest": "Al", "share": 0.3, "nitrogen": 0}, "what": "one periodic stack of amorphous Sr₀.₇Al₀.₃O₁.₁₅ and GaN(0001), with two interfaces", "formula": "Al16Ga120Sr37H18N120O70", "method": "Quenched from the melt with the learned potential PET-MAD, and partly relaxed in r²SCAN with the channel's inner planes held. The barriers use this stack's line-up, HSE06 edges for the channel, and dielectric-dependent PBE0 edges for the vibrating glass. The channel is two mirrored halves, whose backs are capped with hydrogen and face each other across a gap.", "check_against_measurements": {"summary": "Barriers for holes were compared with 18 photoemission values from three groups, mostly of simple oxides on GaN. A change of insulator within one group's values was 0.63 eV off, against 1.03 eV for predicting no change, but among the metal oxides alone it was hardly better than predicting no change. Barriers for electrons failed the same check (1.6 eV off, no better than no change), and oxynitrides, the interface's own dipole and the other properties are unchecked.", "properties": {"barrier for holes": {"bar": "missed, with an error in a change of 0.63 eV, where 0.5 was allowed and predicting no change gives 1.03", "least_change_taken_as_resolved": "0.65 eV"}}, "failed": {"barrier for electrons": "an error in a change of 1.63 eV, against a bar of 0.50 and 1.60 for predicting no change"}}, "known_limit": "Against 12 measured cases on GaN and SiC, ten of this method's conduction edges were within about 0.8 eV, as often high as low. MgO's was about 3 eV too low, and that of an oxide of Al and Ti 1.5 eV too high. So a change in the barrier for electrons between insulators was no better than predicting none.", "caveats": ["By our own rule, a cell is partly crystallised if its cations' strongest Bragg peak is over half a perfect crystal's. Glassy ones have 0.15 to 0.4 of it, and some lie between.", "The hybrid's gaps of these glasses can miss those of real films by about 2 eV either way. Silica's is 9.9 eV against a measured 8.9 (Afanas'ev and Stesmans, 2000), and MgO's barriers on GaN are 2.3 eV for holes and 0.1 for electrons, against a measured 1.2 and 2.8 (Supardan and colleagues, 2019)."], "quench_ps": 13.8, "partly_crystallised": false, "strongest_bragg_peak_of_the_cations": 0.175, "barriers_ev": {"electrons": 1.408, "holes": 0.721}, "r2scan_gap_at_one_k_point_ev": 2.064, "largest_force_left_ev_angstrom": 0.041, "structure_from_learned_potential": {"lattice_angstrom": [[9.567, 5.524, 0.0], [-9.567, 5.524, 0.0], [0.0, 0.0, 51.818]], "sites_fractional": [["Ga", 0.0039, 0.5016, 0.5429], ["Ga", 0.1769, 0.8312, 0.5423], ["Ga", 0.9752, 0.9715, 0.5406], ["Ga", 0.1684, 0.3355, 0.5441], ["Ga", 0.3519, 0.6654, 0.5366], ["Ga", 0.3258, 0.1566, 0.5444], ["Ga", 0.4986, 0.5101, 0.5359], ["Ga", 0.6524, 0.8142, 0.5394], ["Ga", 0.51, 0.0019, 0.5436], ["Ga", 0.6698, 0.3544, 0.5443], ["Ga", 0.8393, 0.6837, 0.5388], ["Ga", 0.8387, 0.1652, 0.5453], ["N", 0.1777, 0.665, 0.53], ["N", 0.3413, 0.0014, 0.5303], ["N", 0.1537, 0.1542, 0.5328], ["N", 0.3256, 0.49, 0.526], ["N", 0.5034, 0.8408, 0.5265], ["N", 0.4905, 0.332, 0.5309], ["N", 0.6698, 0.663, 0.5254], ["N", 0.8206, 0.9916, 0.5293], ["N", 0.674, 0.1801, 0.5327], ["N", 0.8389, 0.5109, 0.5299], ["N", 0.0154, 0.8337, 0.5271], ["N", 0.0011, 0.3321, 0.5305], ["Ga", 0.1669, 0.6664, 0.4917], ["Ga", 0.3348, 0.0001, 0.4923], ["Ga", 0.1653, 0.1654, 0.493], ["Ga", 0.3308, 0.4977, 0.4893], ["Ga", 0.5009, 0.8358, 0.4899], ["Ga", 0.4987, 0.3312, 0.4919], ["Ga", 0.6678, 0.667, 0.4888], ["Ga", 0.8317, 0.0003, 0.4915], ["Ga", 0.6684, 0.1688, 0.4933], ["Ga", 0.8339, 0.5007, 0.4919], ["Ga", 0.0028, 0.8339, 0.4902], ["Ga", 0.0001, 0.3329, 0.4925], ["N", 0.0, 0.5, 0.479], ["N", 0.1667, 0.8333, 0.479], ["N", 0.0, 0.0, 0.479], ["N", 0.1667, 0.3333, 0.479], ["N", 0.3333, 0.6667, 0.479], ["N", 0.3333, 0.1667, 0.479], ["N", 0.5, 0.5, 0.479], ["N", 0.6667, 0.8333, 0.479], ["N", 0.5, 0.0, 0.479], ["N", 0.6667, 0.3333, 0.479], ["N", 0.8333, 0.6667, 0.479], ["N", 0.8333, 0.1667, 0.479], ["Ga", 0.0, 0.5, 0.4412], ["Ga", 0.1667, 0.8333, 0.4412], ["Ga", 0.0, 0.0, 0.4412], ["Ga", 0.1667, 0.3333, 0.4412], ["Ga", 0.3333, 0.6667, 0.4412], ["Ga", 0.3333, 0.1667, 0.4412], ["Ga", 0.5, 0.5, 0.4412], ["Ga", 0.6667, 0.8333, 0.4412], ["Ga", 0.5, 0.0, 0.4412], ["Ga", 0.6667, 0.3333, 0.4412], ["Ga", 0.8333, 0.6667, 0.4412], ["Ga", 0.8333, 0.1667, 0.4412], ["N", 0.1667, 0.6667, 0.4289], ["N", 0.3333, 1.0, 0.4289], ["N", 0.1667, 0.1667, 0.4289], ["N", 0.3333, 0.5, 0.4289], ["N", 0.5, 0.8333, 0.4289], ["N", 0.5, 0.3333, 0.4289], ["N", 0.6667, 0.6667, 0.4289], ["N", 0.8333, 1.0, 0.4289], ["N", 0.6667, 0.1667, 0.4289], ["N", 0.8333, 0.5, 0.4289], ["N", 0.0, 0.8333, 0.4289], ["N", 1.0, 0.3333, 0.4289], ["Ga", 0.1667, 0.6667, 0.3911], ["Ga", 0.3333, 1.0, 0.3911], ["Ga", 0.1667, 0.1667, 0.3911], ["Ga", 0.3333, 0.5, 0.3911], ["Ga", 0.5, 0.8333, 0.3911], ["Ga", 0.5, 0.3333, 0.3911], ["Ga", 0.6667, 0.6667, 0.3911], ["Ga", 0.8333, 1.0, 0.3911], ["Ga", 0.6667, 0.1667, 0.3911], ["Ga", 0.8333, 0.5, 0.3911], ["Ga", 0.0, 0.8333, 0.3911], ["Ga", 1.0, 0.3333, 0.3911], ["N", 0.0, 0.5, 0.3788], ["N", 0.1667, 0.8333, 0.3788], ["N", 0.0, 0.0, 0.3788], ["N", 0.1667, 0.3333, 0.3788], ["N", 0.3333, 0.6667, 0.3788], ["N", 0.3333, 0.1667, 0.3788], ["N", 0.5, 0.5, 0.3788], ["N", 0.6667, 0.8333, 0.3788], ["N", 0.5, 0.0, 0.3788], ["N", 0.6667, 0.3333, 0.3788], ["N", 0.8333, 0.6667, 0.3788], ["N", 0.8333, 0.1667, 0.3788], ["Ga", 0.0, 0.5, 0.341], ["Ga", 0.1667, 0.8333, 0.341], ["Ga", 0.0, 0.0, 0.341], ["Ga", 0.1667, 0.3333, 0.341], ["Ga", 0.3333, 0.6667, 0.341], ["Ga", 0.3333, 0.1667, 0.341], ["Ga", 0.5, 0.5, 0.341], ["Ga", 0.6667, 0.8333, 0.341], ["Ga", 0.5, 0.0, 0.341], ["Ga", 0.6667, 0.3333, 0.341], ["Ga", 0.8333, 0.6667, 0.341], ["Ga", 0.8333, 0.1667, 0.341], ["N", 0.1667, 0.6667, 0.3286], ["N", 0.3333, 1.0, 0.3286], ["N", 0.1667, 0.1667, 0.3286], ["N", 0.3333, 0.5, 0.3286], ["N", 0.5, 0.8333, 0.3286], ["N", 0.5, 0.3333, 0.3286], ["N", 0.6667, 0.6667, 0.3286], ["N", 0.8333, 1.0, 0.3286], ["N", 0.6667, 0.1667, 0.3286], ["N", 0.8333, 0.5, 0.3286], ["N", 0.0, 0.8333, 0.3286], ["N", 1.0, 0.3333, 0.3286], ["H", 0.3333, 1.0, 0.3089], ["H", 0.1667, 0.1667, 0.3089], ["H", 0.3333, 0.5, 0.3089], ["H", 0.5, 0.8333, 0.3089], ["H", 0.6667, 0.6667, 0.3089], ["H", 0.6667, 0.1667, 0.3089], ["H", 0.8333, 0.5, 0.3089], ["H", 0.0, 0.8333, 0.3089], ["H", 1.0, 0.3333, 0.3089], ["Ga", 0.0015, 0.4994, 0.0012], ["Ga", 0.1643, 0.8328, 0.003], ["Ga", 0.0022, 0.0037, 0.9969], ["Ga", 0.1709, 0.3355, 0.0011], ["Ga", 0.3377, 0.6678, 0.0018], ["Ga", 0.3318, 0.1676, 0.0017], ["Ga", 0.5001, 0.5012, 0.0024], ["Ga", 0.6679, 0.8348, 0.0001], ["Ga", 0.4968, 0.0004, 0.9983], ["Ga", 0.6647, 0.3337, 0.9969], ["Ga", 0.8344, 0.668, 0.9991], ["Ga", 0.8366, 0.1715, 0.9985], ["N", 0.1664, 0.6658, 0.0134], ["N", 0.333, 0.0012, 0.0129], ["N", 0.1664, 0.1669, 0.0128], ["N", 0.3355, 0.5013, 0.0138], ["N", 0.5027, 0.8385, 0.0123], ["N", 0.5009, 0.3334, 0.0125], ["N", 0.6686, 0.668, 0.0128], ["N", 0.835, 0.0036, 0.011], ["N", 0.6659, 0.1681, 0.0104], ["N", 0.8325, 0.4989, 0.0109], ["N", 0.9973, 0.8345, 0.0121], ["N", 0.0016, 0.3343, 0.0128], ["Ga", 0.1664, 0.666, 0.0508], ["Ga", 0.3343, 0.0005, 0.0505], ["Ga", 0.1659, 0.166, 0.0501], ["Ga", 0.3333, 0.4999, 0.0509], ["Ga", 0.5011, 0.8349, 0.05], ["Ga", 0.5008, 0.3331, 0.0502], ["Ga", 0.6675, 0.6674, 0.0503], ["Ga", 0.8343, 0.0011, 0.0492], ["Ga", 0.6668, 0.1671, 0.0489], ["Ga", 0.8326, 0.4996, 0.0494], ["Ga", 0.9987, 0.8339, 0.0499], ["Ga", 0.9998, 0.3329, 0.0503], ["N", 0.0, 0.5, 0.0625], ["N", 0.1667, 0.8333, 0.0625], ["N", 0.0, 0.0, 0.0625], ["N", 0.1667, 0.3333, 0.0625], ["N", 0.3333, 0.6667, 0.0625], ["N", 0.3333, 0.1667, 0.0625], ["N", 0.5, 0.5, 0.0625], ["N", 0.6667, 0.8333, 0.0625], ["N", 0.5, 0.0, 0.0625], ["N", 0.6667, 0.3333, 0.0625], ["N", 0.8333, 0.6667, 0.0625], ["N", 0.8333, 0.1667, 0.0625], ["Ga", 0.0, 0.5, 0.1002], ["Ga", 0.1667, 0.8333, 0.1002], ["Ga", 0.0, 0.0, 0.1002], ["Ga", 0.1667, 0.3333, 0.1002], ["Ga", 0.3333, 0.6667, 0.1002], ["Ga", 0.3333, 0.1667, 0.1002], ["Ga", 0.5, 0.5, 0.1002], ["Ga", 0.6667, 0.8333, 0.1002], ["Ga", 0.5, 0.0, 0.1002], ["Ga", 0.6667, 0.3333, 0.1002], ["Ga", 0.8333, 0.6667, 0.1002], ["Ga", 0.8333, 0.1667, 0.1002], ["N", 0.1667, 0.6667, 0.1126], ["N", 0.3333, 1.0, 0.1126], ["N", 0.1667, 0.1667, 0.1126], ["N", 0.3333, 0.5, 0.1126], ["N", 0.5, 0.8333, 0.1126], ["N", 0.5, 0.3333, 0.1126], ["N", 0.6667, 0.6667, 0.1126], ["N", 0.8333, 1.0, 0.1126], ["N", 0.6667, 0.1667, 0.1126], ["N", 0.8333, 0.5, 0.1126], ["N", 0.0, 0.8333, 0.1126], ["N", 1.0, 0.3333, 0.1126], ["Ga", 0.1667, 0.6667, 0.1504], ["Ga", 0.3333, 1.0, 0.1504], ["Ga", 0.1667, 0.1667, 0.1504], ["Ga", 0.3333, 0.5, 0.1504], ["Ga", 0.5, 0.8333, 0.1504], ["Ga", 0.5, 0.3333, 0.1504], ["Ga", 0.6667, 0.6667, 0.1504], ["Ga", 0.8333, 1.0, 0.1504], ["Ga", 0.6667, 0.1667, 0.1504], ["Ga", 0.8333, 0.5, 0.1504], ["Ga", 0.0, 0.8333, 0.1504], ["Ga", 1.0, 0.3333, 0.1504], ["N", 0.0, 0.5, 0.1627], ["N", 0.1667, 0.8333, 0.1627], ["N", 0.0, 0.0, 0.1627], ["N", 0.1667, 0.3333, 0.1627], ["N", 0.3333, 0.6667, 0.1627], ["N", 0.3333, 0.1667, 0.1627], ["N", 0.5, 0.5, 0.1627], ["N", 0.6667, 0.8333, 0.1627], ["N", 0.5, 0.0, 0.1627], ["N", 0.6667, 0.3333, 0.1627], ["N", 0.8333, 0.6667, 0.1627], ["N", 0.8333, 0.1667, 0.1627], ["Ga", 0.0, 0.5, 0.2005], ["Ga", 0.1667, 0.8333, 0.2005], ["Ga", 0.0, 0.0, 0.2005], ["Ga", 0.1667, 0.3333, 0.2005], ["Ga", 0.3333, 0.6667, 0.2005], ["Ga", 0.3333, 0.1667, 0.2005], ["Ga", 0.5, 0.5, 0.2005], ["Ga", 0.6667, 0.8333, 0.2005], ["Ga", 0.5, 0.0, 0.2005], ["Ga", 0.6667, 0.3333, 0.2005], ["Ga", 0.8333, 0.6667, 0.2005], ["Ga", 0.8333, 0.1667, 0.2005], ["N", 0.1667, 0.6667, 0.2128], ["N", 0.3333, 1.0, 0.2128], ["N", 0.1667, 0.1667, 0.2128], ["N", 0.3333, 0.5, 0.2128], ["N", 0.5, 0.8333, 0.2128], ["N", 0.5, 0.3333, 0.2128], ["N", 0.6667, 0.6667, 0.2128], ["N", 0.8333, 1.0, 0.2128], ["N", 0.6667, 0.1667, 0.2128], ["N", 0.8333, 0.5, 0.2128], ["N", 0.0, 0.8333, 0.2128], ["N", 1.0, 0.3333, 0.2128], ["H", 0.3333, 1.0, 0.2325], ["H", 0.1667, 0.1667, 0.2325], ["H", 0.3333, 0.5, 0.2325], ["H", 0.5, 0.8333, 0.2325], ["H", 0.6667, 0.6667, 0.2325], ["H", 0.6667, 0.1667, 0.2325], ["H", 0.8333, 0.5, 0.2325], ["H", 0.0, 0.8333, 0.2325], ["H", 1.0, 0.3333, 0.2325], ["O", 0.3763, 0.3431, 0.6827], ["Sr", 0.1045, 0.4664, 0.7018], ["O", 0.272, 0.1575, 0.7289], ["Sr", 0.29, 0.4644, 0.6479], ["O", 0.99, 0.7141, 0.9031], ["O", 0.233, 0.9711, 0.923], ["Sr", 0.5643, 0.1935, 0.6019], ["Al", 0.4868, 0.337, 0.9513], ["O", 0.0936, 0.2286, 0.6363], ["Sr", 0.8933, 0.6295, 0.5966], ["Sr", 0.6948, 0.9174, 0.5996], ["O", 0.8138, 0.663, 0.9633], ["Al", 0.0242, 0.3415, 0.9525], ["Al", 0.2586, 0.279, 0.7096], ["O", 0.2029, 0.6836, 0.9229], ["Sr", 0.0122, 0.9426, 0.7864], ["O", 0.3674, 0.9727, 0.6221], ["Al", 0.6566, 0.6565, 0.9541], ["Sr", 0.7007, 0.3732, 0.8222], ["Sr", 0.9893, 0.6034, 0.7625], ["O", 0.3137, 0.1258, 0.5807], ["Sr", 0.7284, 0.2999, 0.7223], ["O", 0.0762, 0.8799, 0.8268], ["Al", 0.5274, 0.4036, 0.6617], ["O", 0.8106, 0.2275, 0.8332], ["Sr", 0.9269, 0.8528, 0.9286], ["O", 0.6578, 0.6577, 0.9203], ["O", 0.4393, 0.7088, 0.6758], ["O", 0.8778, 0.1399, 0.5791], ["Sr", 0.2904, 0.0352, 0.8501], ["O", 0.6601, 0.4171, 0.5775], ["Sr", 0.9624, 0.335, 0.8795], ["Sr", 0.9004, 0.136, 0.6656], ["Al", 0.5877, 0.9409, 0.7413], ["O", 0.1635, 0.59, 0.7893], ["O", 0.1813, 0.5823, 0.6314], ["O", 0.2991, 0.4275, 0.7296], ["O", 0.2228, 0.3706, 0.5782], ["O", 0.0285, 0.5071, 0.9638], ["O", 0.8779, 0.3345, 0.6805], ["Sr", 0.5376, 0.0248, 0.6588], ["O", 0.501, 0.6674, 0.5627], ["O", 0.4227, 0.3472, 0.9214], ["O", 0.3247, 0.663, 0.967], ["O", 0.5063, 0.2486, 0.8519], ["Sr", 0.2397, 0.1245, 0.6529], ["Sr", 0.4675, 0.4659, 0.5946], ["Al", 0.1749, 0.807, 0.9064], ["O", 0.4656, 0.9437, 0.8327], ["Sr", 0.6624, 0.9932, 0.9378], ["O", 0.5068, 0.4997, 0.9657], ["Sr", 0.8448, 0.4911, 0.931], ["O", 0.1442, 0.86, 0.7661], ["Al", 0.2436, 0.9651, 0.5995], ["O", 0.742, 0.2157, 0.6339], ["O", 0.4943, 0.6688, 0.621], ["O", 0.6053, 0.7882, 0.7438], ["O", 0.546, 0.5587, 0.7746], ["O", 0.7367, 0.0981, 0.7492], ["O", 0.779, 0.5733, 0.8461], ["O", 0.1316, 0.5189, 0.8536], ["Al", 0.788, 0.3633, 0.6553], ["Sr", 0.3557, 0.5627, 0.9287], ["O", 0.7592, 0.338, 0.8943], ["O", 0.347, 0.1676, 0.9647], ["Sr", 0.3763, 0.7286, 0.8635], ["O", 0.2997, 0.8827, 0.6792], ["O", 0.6264, 0.3257, 0.6696], ["O", 0.5928, 0.6909, 0.8679], ["O", 0.437, 0.3305, 0.6323], ["Al", 0.6768, 0.7435, 0.7706], ["Sr", 0.273, 0.8325, 0.7996], ["Sr", 0.9859, 0.2111, 0.7454], ["O", 0.62, 0.4442, 0.7317], ["Sr", 0.1755, 0.1859, 0.9326], ["O", 0.6897, 0.908, 0.6484], ["O", 0.7432, 0.4292, 0.7781], ["O", 0.1146, 0.218, 0.7842], ["Sr", 0.6028, 0.4504, 0.881], ["O", 0.1772, 0.8224, 0.5781], ["O", 0.2618, 0.6975, 0.7197], ["Al", 0.6792, 0.5209, 0.7617], ["O", 0.105, 0.9417, 0.6198], ["O", 0.6592, 0.8088, 0.9647], ["Sr", 0.3246, 0.7193, 0.597], ["O", 0.7998, 0.9392, 0.9021], ["O", 0.9665, 0.4119, 0.7369], ["Sr", 0.3371, 0.6288, 0.7577], ["O", 0.2491, 0.8455, 0.8758], ["Sr", 0.9863, 0.3686, 0.6105], ["Sr", 0.2926, 0.9498, 0.7317], ["Sr", 0.0189, 0.67, 0.8562], ["O", 0.8589, 0.2074, 0.9631], ["O", 0.0684, 0.343, 0.9203], ["O", 0.5956, 0.5881, 0.6635], ["Sr", 0.6601, 0.0295, 0.8], ["O", 0.504, 0.7991, 0.9072], ["O", 0.1816, 0.8274, 0.9671], ["Sr", 0.6185, 0.1238, 0.8661], ["O", 0.1713, 0.3442, 0.966], ["O", 0.5265, 0.9506, 0.7097], ["Sr", 0.0877, 0.1344, 0.5953], ["O", 0.8532, 0.8168, 0.5669], ["O", 0.5322, 0.9726, 0.5778], ["O", 0.0232, 0.0152, 0.9626], ["Sr", 0.7836, 0.78, 0.8391], ["O", 0.088, 0.2249, 0.6981], ["O", 0.8815, 0.5187, 0.6371], ["O", 0.457, 0.9066, 0.7651], ["O", 0.8089, 0.7045, 0.7614], ["O", 0.471, 0.0012, 0.9625], ["O", 0.6431, 0.3466, 0.9615], ["Al", 0.1847, 0.6758, 0.9557], ["Sr", 0.3451, 0.3068, 0.7659], ["Al", 0.6444, 0.7781, 0.8975], ["O", 0.0014, 0.516, 0.5773], ["Al", 0.5695, 0.7276, 0.6521], ["O", 0.7406, 0.86, 0.7966], ["Sr", 0.0654, 0.3809, 0.8136], ["Al", 0.3781, 0.7983, 0.6958], ["Sr", 0.1227, 0.7401, 0.6484], ["Sr", 0.5437, 0.5866, 0.711], ["Al", 0.3139, 0.9943, 0.9531]]}, "structure_after_r2scan": {"lattice_angstrom": [[9.567, 5.524, 0.0], [-9.567, 5.524, 0.0], [0.0, 0.0, 51.818]], "sites_fractional": [["Ga", 0.0005, 0.5033, 0.5426], ["Ga", 0.1743, 0.8314, 0.5426], ["Ga", 0.9741, 0.9702, 0.5408], ["Ga", 0.1684, 0.34, 0.5438], ["Ga", 0.3557, 0.6724, 0.5388], ["Ga", 0.3217, 0.1545, 0.5443], ["Ga", 0.4986, 0.4962, 0.5328], ["Ga", 0.6474, 0.8177, 0.5418], ["Ga", 0.509, 0.0089, 0.5437], ["Ga", 0.6696, 0.3535, 0.5445], ["Ga", 0.8369, 0.6835, 0.539], ["Ga", 0.8387, 0.1676, 0.5447], ["N", 0.1777, 0.6659, 0.5305], ["N", 0.3374, 0.0012, 0.5302], ["N", 0.1526, 0.1567, 0.5327], ["N", 0.3317, 0.4963, 0.527], ["N", 0.5041, 0.8476, 0.5265], ["N", 0.4896, 0.3232, 0.5296], ["N", 0.6635, 0.6646, 0.5269], ["N", 0.8197, 0.9912, 0.5299], ["N", 0.6756, 0.1828, 0.5321], ["N", 0.8347, 0.5114, 0.5293], ["N", 0.0135, 0.8331, 0.5268], ["N", 0.0015, 0.3354, 0.5301], ["Ga", 0.1676, 0.6669, 0.4922], ["Ga", 0.3343, 0.9996, 0.4924], ["Ga", 0.1647, 0.1652, 0.4931], ["Ga", 0.3303, 0.4991, 0.4898], ["Ga", 0.5011, 0.8365, 0.4904], ["Ga", 0.4988, 0.3282, 0.4912], ["Ga", 0.6683, 0.6689, 0.4896], ["Ga", 0.8309, 0.9997, 0.492], ["Ga", 0.6685, 0.1689, 0.4934], ["Ga", 0.8334, 0.5008, 0.4919], ["Ga", 0.003, 0.8341, 0.4903], ["Ga", 0.9997, 0.3332, 0.4925], ["N", 0.0, 0.5, 0.479], ["N", 0.1667, 0.8333, 0.479], ["N", 0.0, 0.0, 0.479], ["N", 0.1667, 0.3333, 0.479], ["N", 0.3333, 0.6667, 0.479], ["N", 0.3333, 0.1667, 0.479], ["N", 0.5, 0.5, 0.479], ["N", 0.6667, 0.8333, 0.479], ["N", 0.5, 0.0, 0.479], ["N", 0.6667, 0.3333, 0.479], ["N", 0.8333, 0.6667, 0.479], ["N", 0.8333, 0.1667, 0.479], ["Ga", 0.0, 0.5, 0.4412], ["Ga", 0.1667, 0.8333, 0.4412], ["Ga", 0.0, 0.0, 0.4412], ["Ga", 0.1667, 0.3333, 0.4412], ["Ga", 0.3333, 0.6667, 0.4412], ["Ga", 0.3333, 0.1667, 0.4412], ["Ga", 0.5, 0.5, 0.4412], ["Ga", 0.6667, 0.8333, 0.4412], ["Ga", 0.5, 0.0, 0.4412], ["Ga", 0.6667, 0.3333, 0.4412], ["Ga", 0.8333, 0.6667, 0.4412], ["Ga", 0.8333, 0.1667, 0.4412], ["N", 0.1667, 0.6667, 0.4289], ["N", 0.3333, 1.0, 0.4289], ["N", 0.1667, 0.1667, 0.4289], ["N", 0.3333, 0.5, 0.4289], ["N", 0.5, 0.8333, 0.4289], ["N", 0.5, 0.3333, 0.4289], ["N", 0.6667, 0.6667, 0.4289], ["N", 0.8333, 1.0, 0.4289], ["N", 0.6667, 0.1667, 0.4289], ["N", 0.8333, 0.5, 0.4289], ["N", 0.0, 0.8333, 0.4289], ["N", 1.0, 0.3333, 0.4289], ["Ga", 0.1667, 0.6667, 0.3911], ["Ga", 0.3333, 1.0, 0.3911], ["Ga", 0.1667, 0.1667, 0.3911], ["Ga", 0.3333, 0.5, 0.3911], ["Ga", 0.5, 0.8333, 0.3911], ["Ga", 0.5, 0.3333, 0.3911], ["Ga", 0.6667, 0.6667, 0.3911], ["Ga", 0.8333, 1.0, 0.3911], ["Ga", 0.6667, 0.1667, 0.3911], ["Ga", 0.8333, 0.5, 0.3911], ["Ga", 0.0, 0.8333, 0.3911], ["Ga", 1.0, 0.3333, 0.3911], ["N", 0.0, 0.5, 0.3788], ["N", 0.1667, 0.8333, 0.3788], ["N", 0.0, 0.0, 0.3788], ["N", 0.1667, 0.3333, 0.3788], ["N", 0.3333, 0.6667, 0.3788], ["N", 0.3333, 0.1667, 0.3788], ["N", 0.5, 0.5, 0.3788], ["N", 0.6667, 0.8333, 0.3788], ["N", 0.5, 0.0, 0.3788], ["N", 0.6667, 0.3333, 0.3788], ["N", 0.8333, 0.6667, 0.3788], ["N", 0.8333, 0.1667, 0.3788], ["Ga", 0.0, 0.5, 0.341], ["Ga", 0.1667, 0.8333, 0.341], ["Ga", 0.0, 0.0, 0.341], ["Ga", 0.1667, 0.3333, 0.341], ["Ga", 0.3333, 0.6667, 0.341], ["Ga", 0.3333, 0.1667, 0.341], ["Ga", 0.5, 0.5, 0.341], ["Ga", 0.6667, 0.8333, 0.341], ["Ga", 0.5, 0.0, 0.341], ["Ga", 0.6667, 0.3333, 0.341], ["Ga", 0.8333, 0.6667, 0.341], ["Ga", 0.8333, 0.1667, 0.341], ["N", 0.1667, 0.6667, 0.3286], ["N", 0.3333, 1.0, 0.3286], ["N", 0.1667, 0.1667, 0.3286], ["N", 0.3333, 0.5, 0.3286], ["N", 0.5, 0.8333, 0.3286], ["N", 0.5, 0.3333, 0.3286], ["N", 0.6667, 0.6667, 0.3286], ["N", 0.8333, 1.0, 0.3286], ["N", 0.6667, 0.1667, 0.3286], ["N", 0.8333, 0.5, 0.3286], ["N", 0.0, 0.8333, 0.3286], ["N", 1.0, 0.3333, 0.3286], ["H", 0.3333, 1.0, 0.3089], ["H", 0.1667, 0.1667, 0.3089], ["H", 0.3333, 0.5, 0.3089], ["H", 0.5, 0.8333, 0.3089], ["H", 0.6667, 0.6667, 0.3089], ["H", 0.6667, 0.1667, 0.3089], ["H", 0.8333, 0.5, 0.3089], ["H", 0.0, 0.8333, 0.3089], ["H", 1.0, 0.3333, 0.3089], ["Ga", 0.0009, 0.4971, 0.0013], ["Ga", 0.1638, 0.831, 0.003], ["Ga", 0.002, 0.0019, 0.997], ["Ga", 0.1705, 0.3339, 0.0012], ["Ga", 0.3374, 0.6665, 0.0015], ["Ga", 0.3315, 0.1656, 0.0016], ["Ga", 0.4994, 0.4992, 0.0024], ["Ga", 0.6678, 0.8329, 0.0], ["Ga", 0.4964, 0.999, 0.9983], ["Ga", 0.6646, 0.3325, 0.997], ["Ga", 0.8342, 0.6665, 0.9991], ["Ga", 0.8359, 0.1694, 0.9985], ["N", 0.1662, 0.6641, 0.0134], ["N", 0.3327, 0.9995, 0.0129], ["N", 0.1666, 0.1656, 0.0128], ["N", 0.3353, 0.5001, 0.0137], ["N", 0.5026, 0.8371, 0.0122], ["N", 0.5006, 0.3317, 0.0125], ["N", 0.668, 0.6661, 0.0129], ["N", 0.8349, 0.0019, 0.0111], ["N", 0.6657, 0.1668, 0.0104], ["N", 0.8325, 0.4976, 0.011], ["N", 0.9973, 0.833, 0.0122], ["N", 0.0011, 0.3325, 0.0129], ["Ga", 0.1664, 0.6659, 0.0507], ["Ga", 0.3342, 0.0003, 0.0504], ["Ga", 0.1659, 0.1658, 0.0501], ["Ga", 0.3333, 0.4998, 0.0508], ["Ga", 0.501, 0.8348, 0.0498], ["Ga", 0.5007, 0.3329, 0.0501], ["Ga", 0.6674, 0.6672, 0.0502], ["Ga", 0.8342, 0.0008, 0.0491], ["Ga", 0.6667, 0.1669, 0.0489], ["Ga", 0.8325, 0.4995, 0.0494], ["Ga", 0.9986, 0.8337, 0.0498], ["Ga", 0.9997, 0.3327, 0.0503], ["N", 0.0, 0.5, 0.0625], ["N", 0.1667, 0.8333, 0.0625], ["N", 0.0, 0.0, 0.0625], ["N", 0.1667, 0.3333, 0.0625], ["N", 0.3333, 0.6667, 0.0625], ["N", 0.3333, 0.1667, 0.0625], ["N", 0.5, 0.5, 0.0625], ["N", 0.6667, 0.8333, 0.0625], ["N", 0.5, 0.0, 0.0625], ["N", 0.6667, 0.3333, 0.0625], ["N", 0.8333, 0.6667, 0.0625], ["N", 0.8333, 0.1667, 0.0625], ["Ga", 0.0, 0.5, 0.1002], ["Ga", 0.1667, 0.8333, 0.1002], ["Ga", 0.0, 0.0, 0.1002], ["Ga", 0.1667, 0.3333, 0.1002], ["Ga", 0.3333, 0.6667, 0.1002], ["Ga", 0.3333, 0.1667, 0.1002], ["Ga", 0.5, 0.5, 0.1002], ["Ga", 0.6667, 0.8333, 0.1002], ["Ga", 0.5, 0.0, 0.1002], ["Ga", 0.6667, 0.3333, 0.1002], ["Ga", 0.8333, 0.6667, 0.1002], ["Ga", 0.8333, 0.1667, 0.1002], ["N", 0.1667, 0.6667, 0.1126], ["N", 0.3333, 1.0, 0.1126], ["N", 0.1667, 0.1667, 0.1126], ["N", 0.3333, 0.5, 0.1126], ["N", 0.5, 0.8333, 0.1126], ["N", 0.5, 0.3333, 0.1126], ["N", 0.6667, 0.6667, 0.1126], ["N", 0.8333, 1.0, 0.1126], ["N", 0.6667, 0.1667, 0.1126], ["N", 0.8333, 0.5, 0.1126], ["N", 0.0, 0.8333, 0.1126], ["N", 1.0, 0.3333, 0.1126], ["Ga", 0.1667, 0.6667, 0.1504], ["Ga", 0.3333, 1.0, 0.1504], ["Ga", 0.1667, 0.1667, 0.1504], ["Ga", 0.3333, 0.5, 0.1504], ["Ga", 0.5, 0.8333, 0.1504], ["Ga", 0.5, 0.3333, 0.1504], ["Ga", 0.6667, 0.6667, 0.1504], ["Ga", 0.8333, 1.0, 0.1504], ["Ga", 0.6667, 0.1667, 0.1504], ["Ga", 0.8333, 0.5, 0.1504], ["Ga", 0.0, 0.8333, 0.1504], ["Ga", 1.0, 0.3333, 0.1504], ["N", 0.0, 0.5, 0.1627], ["N", 0.1667, 0.8333, 0.1627], ["N", 0.0, 0.0, 0.1627], ["N", 0.1667, 0.3333, 0.1627], ["N", 0.3333, 0.6667, 0.1627], ["N", 0.3333, 0.1667, 0.1627], ["N", 0.5, 0.5, 0.1627], ["N", 0.6667, 0.8333, 0.1627], ["N", 0.5, 0.0, 0.1627], ["N", 0.6667, 0.3333, 0.1627], ["N", 0.8333, 0.6667, 0.1627], ["N", 0.8333, 0.1667, 0.1627], ["Ga", 0.0, 0.5, 0.2005], ["Ga", 0.1667, 0.8333, 0.2005], ["Ga", 0.0, 0.0, 0.2005], ["Ga", 0.1667, 0.3333, 0.2005], ["Ga", 0.3333, 0.6667, 0.2005], ["Ga", 0.3333, 0.1667, 0.2005], ["Ga", 0.5, 0.5, 0.2005], ["Ga", 0.6667, 0.8333, 0.2005], ["Ga", 0.5, 0.0, 0.2005], ["Ga", 0.6667, 0.3333, 0.2005], ["Ga", 0.8333, 0.6667, 0.2005], ["Ga", 0.8333, 0.1667, 0.2005], ["N", 0.1667, 0.6667, 0.2128], ["N", 0.3333, 1.0, 0.2128], ["N", 0.1667, 0.1667, 0.2128], ["N", 0.3333, 0.5, 0.2128], ["N", 0.5, 0.8333, 0.2128], ["N", 0.5, 0.3333, 0.2128], ["N", 0.6667, 0.6667, 0.2128], ["N", 0.8333, 1.0, 0.2128], ["N", 0.6667, 0.1667, 0.2128], ["N", 0.8333, 0.5, 0.2128], ["N", 0.0, 0.8333, 0.2128], ["N", 1.0, 0.3333, 0.2128], ["H", 0.3333, 1.0, 0.2325], ["H", 0.1667, 0.1667, 0.2325], ["H", 0.3333, 0.5, 0.2325], ["H", 0.5, 0.8333, 0.2325], ["H", 0.6667, 0.6667, 0.2325], ["H", 0.6667, 0.1667, 0.2325], ["H", 0.8333, 0.5, 0.2325], ["H", 0.0, 0.8333, 0.2325], ["H", 1.0, 0.3333, 0.2325], ["O", 0.3649, 0.3409, 0.6824], ["Sr", 0.0816, 0.4558, 0.7025], ["O", 0.248, 0.1447, 0.7277], ["Sr", 0.2738, 0.4709, 0.6477], ["O", 0.9841, 0.7101, 0.903], ["O", 0.2309, 0.965, 0.9229], ["Sr", 0.5426, 0.2186, 0.6062], ["Al", 0.4861, 0.3329, 0.9513], ["O", 0.0693, 0.2286, 0.6359], ["Sr", 0.8864, 0.6364, 0.5968], ["Sr", 0.6907, 0.9858, 0.6059], ["O", 0.8124, 0.6598, 0.9635], ["Al", 0.0223, 0.3359, 0.9525], ["Al", 0.2453, 0.274, 0.709], ["O", 0.1938, 0.6749, 0.923], ["Sr", 0.0041, 0.9383, 0.788], ["O", 0.3585, 0.974, 0.623], ["Al", 0.6548, 0.6522, 0.9543], ["Sr", 0.6904, 0.3617, 0.8211], ["Sr", 0.982, 0.5983, 0.7625], ["O", 0.3046, 0.1267, 0.5806], ["Sr", 0.7171, 0.2831, 0.7299], ["O", 0.0695, 0.8713, 0.8279], ["Al", 0.5067, 0.4025, 0.6594], ["O", 0.804, 0.2205, 0.8328], ["Sr", 0.9214, 0.8489, 0.9285], ["O", 0.6559, 0.652, 0.9206], ["O", 0.4191, 0.6886, 0.6787], ["O", 0.8775, 0.1504, 0.5787], ["Sr", 0.2872, 0.0248, 0.8509], ["O", 0.6489, 0.4227, 0.5765], ["Sr", 0.961, 0.3245, 0.8796], ["Sr", 0.8778, 0.1329, 0.6667], ["Al", 0.5727, 0.9262, 0.7427], ["O", 0.151, 0.5848, 0.7902], ["O", 0.1703, 0.5908, 0.6303], ["O", 0.2843, 0.4177, 0.7298], ["O", 0.2167, 0.3786, 0.578], ["O", 0.0271, 0.5017, 0.9641], ["O", 0.8411, 0.3225, 0.6825], ["Sr", 0.5156, 0.0326, 0.6626], ["O", 0.4921, 0.6997, 0.5663], ["O", 0.4219, 0.342, 0.9215], ["O", 0.3229, 0.6591, 0.9668], ["O", 0.503, 0.24, 0.8525], ["Sr", 0.2069, 0.1319, 0.6536], ["Sr", 0.4638, 0.4962, 0.5936], ["Al", 0.1685, 0.7993, 0.9063], ["O", 0.4595, 0.9367, 0.8334], ["Sr", 0.6575, 0.9866, 0.9373], ["O", 0.5054, 0.4953, 0.9658], ["Sr", 0.8455, 0.4889, 0.9304], ["O", 0.1326, 0.8538, 0.7671], ["Al", 0.2363, 0.9687, 0.5999], ["O", 0.7364, 0.2042, 0.6331], ["O", 0.4781, 0.672, 0.6239], ["O", 0.5854, 0.7705, 0.7453], ["O", 0.5365, 0.5432, 0.7766], ["O", 0.7268, 0.0797, 0.7507], ["O", 0.7736, 0.5605, 0.8455], ["O", 0.128, 0.5088, 0.8537], ["Al", 0.7694, 0.3525, 0.6543], ["Sr", 0.3513, 0.5547, 0.9285], ["O", 0.7605, 0.3326, 0.8944], ["O", 0.3462, 0.1636, 0.9647], ["Sr", 0.3716, 0.72, 0.8632], ["O", 0.2835, 0.8676, 0.6802], ["O", 0.5919, 0.3047, 0.6605], ["O", 0.5874, 0.6783, 0.8683], ["O", 0.4068, 0.342, 0.6305], ["Al", 0.6644, 0.7275, 0.7711], ["Sr", 0.2637, 0.8266, 0.8003], ["Sr", 0.9789, 0.1924, 0.7456], ["O", 0.5852, 0.4148, 0.7333], ["Sr", 0.1755, 0.1815, 0.9326], ["O", 0.668, 0.9091, 0.6533], ["O", 0.7341, 0.4117, 0.776], ["O", 0.1056, 0.2064, 0.7846], ["Sr", 0.5988, 0.4424, 0.8808], ["O", 0.1729, 0.8259, 0.5785], ["O", 0.2383, 0.6851, 0.7211], ["Al", 0.6629, 0.5035, 0.7616], ["O", 0.0981, 0.9471, 0.6201], ["O", 0.6596, 0.8058, 0.9647], ["Sr", 0.3355, 0.746, 0.5991], ["O", 0.7929, 0.9315, 0.9017], ["O", 0.959, 0.395, 0.7394], ["Sr", 0.3202, 0.6165, 0.7583], ["O", 0.2424, 0.833, 0.8759], ["Sr", 0.9798, 0.3765, 0.6098], ["Sr", 0.2767, 0.9413, 0.7319], ["Sr", 0.0135, 0.6576, 0.8562], ["O", 0.8576, 0.2015, 0.9632], ["O", 0.0677, 0.3363, 0.9204], ["O", 0.5893, 0.5873, 0.664], ["Sr", 0.6528, 0.0162, 0.8007], ["O", 0.498, 0.7886, 0.9075], ["O", 0.1808, 0.8231, 0.9672], ["Sr", 0.6186, 0.1193, 0.8662], ["O", 0.1697, 0.3394, 0.9661], ["O", 0.5062, 0.9365, 0.7118], ["Sr", 0.0844, 0.1424, 0.5947], ["O", 0.8582, 0.8147, 0.5668], ["O", 0.5272, 0.0027, 0.5785], ["O", 0.0237, 0.0102, 0.9628], ["Sr", 0.7783, 0.7678, 0.8394], ["O", 0.0768, 0.221, 0.6965], ["O", 0.867, 0.5085, 0.6368], ["O", 0.4455, 0.8982, 0.7666], ["O", 0.7917, 0.6858, 0.7597], ["O", 0.4692, 0.9969, 0.9626], ["O", 0.6426, 0.3435, 0.9616], ["Al", 0.1819, 0.6706, 0.9558], ["Sr", 0.3362, 0.297, 0.7647], ["Al", 0.6387, 0.7687, 0.8976], ["O", 0.9789, 0.5143, 0.5764], ["Al", 0.5555, 0.7267, 0.6545], ["O", 0.7338, 0.8452, 0.7968], ["Sr", 0.0572, 0.3711, 0.8134], ["Al", 0.3602, 0.7837, 0.6974], ["Sr", 0.1099, 0.7431, 0.6484], ["Sr", 0.5291, 0.5731, 0.7113], ["Al", 0.3123, 0.9897, 0.953]]}, "definitions": "The barrier for holes is the channel's valence edge less the insulator's, and that for electrons is the insulator's conduction edge less the channel's. By our own rule, the glass's valence edge passes over one filled level for every 20 anions, which in oxides usually puts it 0.2 to 0.7 eV under the highest, and with nitrogen can put it further. Its conduction edge passes over up to as many empty levels that are spread over fewer than ten atoms.", "run_times": ["r²SCAN and HSE06 on the channel's crystal (4 atoms): 11 s on 16 vCPUs (Intel Xeon).", "melt, quench and vibrations of the glass with PET-MAD, 6 runs (114 atoms): 2,126 to 2,203 s each on 4 vCPUs (AMD EPYC).", "r²SCAN relaxation of the glass in the DFT code, 6 runs (114 atoms): 162 to 556 s each on 16 vCPUs (AMD EPYC, Intel Xeon).", "levels of the glass in the DFT code, once with HSE06 and twice with dielectric-dependent PBE0, 6 runs (114 atoms): 250 to 429 s each on 16 vCPUs (AMD EPYC).", "melt and quench of the insulator on the channel with PET-MAD, 10 runs (291 atoms): 1,224 to 3,970 s each on 16 vCPUs (AMD EPYC).", "r²SCAN relaxation of the stack in the DFT code, 10 runs (381 atoms): 335 to 844 s each on 16 vCPUs (AMD EPYC, Intel Xeon)."]}